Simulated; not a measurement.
{"formula": "AgCdScBr6", "space_group": "P-31c", "property": "orbital make-up of the electronic states", "method": {"name": "r²SCAN+rVV10, with Löwdin's projections of the states", "program": "our DFT code", "known_error": "In our tests on 61 crystals, our DFT code and VASP agreed within 0.05 eV on a centre and 1 point on a share nine times in ten, but another choice of orbitals often changes a share by 10 to 60% of itself, and typically moves a centre by 0.1 eV, or by 0.3 for an early metal's d and 0.7 for a metal's p."}, "notes": ["Our DFT code projects the states on free atoms' orbitals, made orthogonal by Löwdin's method, and our own script averages over energy, so counts and shares are approximate.", "A shell's centre is the mean energy of the middle 80% of its filled states, over all its element's atoms, and its marks are the means around their 10% and 90% points. Its count includes its share of the bonds, so a formally empty shell has one too.", "In our tests against measurement (in arXiv:1505.05245 and arXiv:2007.11150), r²SCAN put the d states of Zn and Cd 1.6 to 3.2 eV too high.", "The shares of the highest filled and the lowest empty state are means over any states that are degenerate with them. Those within 0.3 eV can differ, since a flatter band nearby can outweigh that state.", "The rest of the states lies in shells that aren't named, such as most elements' outer s, or in no orbital, as between the atoms. At the lowest empty state it is so large that the named shells are a poor description. Most metals' empty p shells aren't projected on, so their neighbours' counts and shares take in part of that weight.", "The d shell of Sc is wide enough to take in part of the neighbours' states, so its weight in the filled states can be too high.", "These states are calculated without spin–orbit coupling, which would split Br 4p.", "The remaining notes are on the crystal's structure and ground state.", "r²SCAN+rVV10 puts Cu's and Ag's filled d levels too high, so such a compound's gap is typically 1 to 2 eV too narrow, and can close."], "structure": {"cell": {"a": 6.82, "c": 12.528}, "sites": [["Ag", "2b", 0, 0, 0], ["Cd", "2c", "1/3", "2/3", 0.25], ["Sc", "2d", "2/3", "1/3", 0.25], ["Br", "12i", 0.0128, 0.3546, 0.6266]], "relaxed_in": "r²SCAN+rVV10", "starting_structure": "a calculated one from the Alexandria database"}, "values": {"filled_shells": {"Ag 4d": {"electrons_per_atom": 9.9, "centre_eV": -1.92, "lower_mark_eV": -3.2, "upper_mark_eV": -0.4}, "Cd 4d": {"electrons_per_atom": 10.0, "centre_eV": -7.59, "lower_mark_eV": -7.7, "upper_mark_eV": -7.4}, "Sc 3d": {"electrons_per_atom": 1.5, "centre_eV": null, "lower_mark_eV": null, "upper_mark_eV": -1.0}, "Br 4p": {"electrons_per_atom": 5.5, "centre_eV": -2.07, "lower_mark_eV": -3.7, "upper_mark_eV": -0.6}}, "shares_within_0.3_eV_of_the_valence_band_top_percent": {"Br 4p": 62, "Ag 4d": 34, "Sc 3d": 1, "Cd 4d": 1, "the rest": 2}, "shares_within_0.3_eV_of_the_conduction_band_bottom_percent": {"Sc 3d": 79, "Br 4p": 7, "the rest": 14}, "shares_of_the_highest_filled_state_percent": {"Br 4p": 63, "Ag 4d": 33, "Sc 3d": 1, "Cd 4d": 1, "the rest": 1}, "shares_of_the_lowest_empty_state_percent": {"Sc 3d": 38, "Br 4p": 4, "the rest": 58}}, "ground_state": {"method": "r²SCAN+rVV10", "program": "our DFT code", "energy_above_hull_meV_per_atom": 29, "magnetic_order": "none"}, "notes_on_the_results": {"notes": ["Part of Sc 3d lies far down, among the s bands, which pull its lower mark down to −9.7 eV, and can pull its centre too, which comes out at −2.63 eV, so neither is given as a value.", "Energies are from the valence-band top, and states are counted down to −12 eV, or −17 for Cd 4d, Sc 3d and Br 4p. A shell may have gaps between its marks, so its centre is a mean and needn't be a level. Weight in a distant band can pull a mark far out, and the centre too."]}, "run_times": {"this_property": ["Our DFT code, r²SCAN+rVV10 single point with density of states (18 atoms, 75 k-points, 500-point k-mesh for the density of states): 26 s on 16 vCPUs (Intel Xeon)."]}}